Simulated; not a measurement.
{"formula": "TlSiF5", "space_group": "Imm2", "property": "band gap", "method": {"name": "HSE06, without phonons or spin–orbit coupling, but for the values that name the coupling", "program": "dft", "known_error": "In our tests on ten halides of Tl or Pb, HSE06 without spin–orbit coupling missed the measured gap by 0.3 eV on average, either way."}, "notes": ["The change that spin–orbit coupling makes to the gap is from HSE06 made self-consistent with it.", "In our tests on five halides of Tl or Pb, HSE06's gap with the coupling was 0.4 to 1.0 eV narrower than the measured one.", "Coordinates of k are in the reciprocal axes of the conventional cell."], "values": {"band_gap_eV": 6.53, "gap_type": "indirect", "valence_top_at": "zone-boundary point k = (0, 0.5, 0.5)", "conduction_bottom_at": "zone-boundary point k = (0.5, 0.5, 0)", "least_direct_gap_eV": 6.98, "least_direct_gap_at": "zone-boundary point k = (0.5, 0.5, 0)", "band_gap_with_spin_orbit_eV": 6.29, "least_direct_gap_with_spin_orbit_eV": 6.73}, "structure": {"cell": {"a": 6.275, "b": 8.408, "c": 4.895}, "sites": [["Tl", "2a", 0, 0, 0], ["Si", "2b", 0, 0.5, 0.0177], ["F", "2b", 0, 0.5, 0.3475], ["F", "4c", 0.2329, 0, 0.5145], ["F", "4d", 0, 0.3306, 0.8613]], "relaxed_in": "r²SCAN", "starting_structure": "a calculated one from the Alexandria database"}, "ground_state": {"method": "r²SCAN", "program": "dft", "energy_above_hull_meV_per_atom": 38, "band_gap_eV": 5.8, "band_gap_with_spin_orbit_eV": 5.52, "magnetic_order": "none"}, "run_times": {"this_property": ["HSE06 single point with band energies, 2 runs (7 atoms): 4 s (36 k-points, bands at 1 k-point) and 9 s (45 k-points, bands at 4 k-points) on 16 vCPUs.", "HSE06+SOC single point with band energies (7 atoms, 36 k-points, bands at 1 k-point): 38 s on 16 vCPUs (Intel Xeon).", "Together these used 14 vCPU-minutes."]}}